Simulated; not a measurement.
{"material": "P-6m2 LiPd(10-10) on P4/mmm TiAlN₂(001) [rock salt (100)]", "family": "joints between two conductors", "design": {"substrate": "TiAlN2", "film": "LiPd", "fit": 1}, "method": "One abrupt interface between two stoichiometric slabs in vacuum, at 0 K, with the film strained to the substrate. Indices are on the axes of each space group's standard setting. Each crystal was relaxed beforehand in r²SCAN+rVV10 in VASP. The learned potential PET-MAD ranked its faces and endings, and with D3 chose the arrangement, and but for magnetic metals and some other magnets set the film's thinning and inner displacements and each slab's far face, which DFT holds as they are. r²SCAN+rVV10 in our DFT code (PAW, 480 eV, dipole correction) relaxed up to 6 Å on each side of the interface, and the same atoms of each slab alone, for up to three pairs of endings. The values are those of the pair with the highest work of separation less the cost of its two cuts, which is the potential's less what the bare slabs gain in DFT. That pair's bare film is then compared, by its shape, with a table, made once beforehand, of the substrates that this library's calculations relaxed for the same cut of its face. Here the most like of them lies clearly above the lowest in a cell that tiles this one, of those with no more paired anions. So the film is also started from that lowest slab, strained to fit, and relaxed and run in the same way as the search's. It ends 0.34 J/m² lower, so the work of separation, the film's bare levels and the contact potential are that film's.", "check_against_measurements": {"summary": "The works were compared with published values for 30 pairs. The 6 pairs of solid elements, whose values rest on estimated surface energies, were 0.27 J/m² off (root mean square), but the 24 of a metal on a carbide, nitride or boride, mostly measured as liquid drops and then raised by 28% (the median by which the solid metals' calculated surface energies exceed their liquids' measured surface tensions), were 1.3 J/m² too high on average, and their differences hardly beat predicting none (1.15 against 1.26 J/m²). The work functions of 41 faces, nearly all of elements, were 0.31 eV off, and 0.11 eV too low on average. Works between other compounds, and the distance, are unchecked. About a fifth of the library was added after this comparison: most of its magnets, ordered alloys and semimetals, every crystal of over 24 atoms, and those with Pr, Nd or a noble gas.", "properties": {"work of separation": {"bar": "missed, with an error in a change of 1.18 J/m², against a bar of 0.45 and 1.44 for predicting no change", "least_change_taken_as_resolved": "1.45 J/m²"}, "contact potential": {"bar": "missed, with an error in a change of 0.41 eV, against a bar of 0.30 and 0.82 for predicting no change", "least_change_taken_as_resolved": "0.45 eV"}}}, "warnings": ["Under this face, TiAlN₂'s ordered cell has planes with unlike shares of Al and Ti, where a random alloy's are alike. So its bare levels and the values belong to this ordering and ending, and needn't be the alloy's.", "TiAlN₂ is a small ordered cell, which stands for a crystal whose mixed atoms are usually disordered.", "Nothing tests how far the two crystals would react in time, or whether this interface could be grown. Other faces, endings or oxygen contents can give very different values."], "caution": "Some of these results are doubtful; see the notes after them.", "substrate": {"formula": "TiAlN2", "space_group": "P4/mmm", "lattice_lengths_A": [2.923, 2.923, 4.207], "face": "(001)", "cells_in_the_ending": 1, "outer_planes_before_relaxing": "TiN, AlN at 2.1 Å", "on_the_relaxed_bare_face": "each element's outermost atom lies at a depth of 0.0 Å for N, 0.0 Å for Ti and 2.1 Å for Al", "bare_work_function_eV": 1.64}, "film": {"formula": "LiPd", "space_group": "P-6m2", "lattice_lengths_A": [2.76, 2.76, 4.127], "face": "(10-10)", "cells_in_the_ending": 1, "outer_planes_before_relaxing": "Pd, Li at 0.8 Å, Pd at 2.4 Å", "on_the_relaxed_bare_face": "each element's outermost atom lies at a depth of 0.0 Å for Li and 1.0 Å for Pd", "note": "The lattice lengths are the unstrained crystal's, and the bare levels the strained film's.", "bare_work_function_eV": 3.16}, "fit": "3 cells of LiPd(10-10) on 4 of TiAlN₂(001), with [0001] along [110], in 34.2 Å² and 78 atoms; the film is strained by +0.2% and −0.1% in the plane and +0.2% along its normal", "values": {"work_of_separation_J_per_m2": 2.09, "shortest_distance_across_A": 2.25, "contact_potential_eV": 1.52}, "standard_errors": {}, "definitions": {"work_of_separation_J_per_m2": "The energy to part the interface into two relaxed slabs, with the film still strained.", "shortest_distance_across_A": "The shortest distance between an atom of the substrate and one of the film.", "contact_potential_eV": "The film's work function less the substrate's, on the bare faces that join."}, "search": ["the learned potential PET-MAD, with D3's dispersion, relaxed 32 placings of 2 pairs of endings, and has a work of separation of 2.51 J/m² for this one, against its own bare slabs", "TiAlN₂ ends, before relaxing and in one cell of its face, in TiN, AlN at 2.1 Å", "LiPd ends, before relaxing and in one cell of its face, in Pd, Li at 0.8 Å, Pd at 2.4 Å", "TiAlN₂'s indices are on its ordered cell's axes, and its (001) is the (100) face of its parent rock salt"], "other_endings": ["with TiAlN₂ ending in AlN, TiN at 2.1 Å, the search's own cells rank 0.44 J/m² behind in the same DFT, and that pair was taken no further"], "bonding": "shortest distance across 2.25 Å (Pd–N, the film's atom first); contacts within 1.17 times their covalent radii and 0.7 Å of both atoms' shortest: Pd–N 2.9 per nm² at 2.25 Å, Pd–Ti 8.8 per nm² at 2.41–2.81 Å, Li–Ti 8.8 per nm² at 3.15–3.18 Å", "structure": {"cell_A": [[2.923, 2.923, 0.0], [-5.847, 5.847, 0.0], [0.0, 0.0, 38.4]], "symbols": "Al N Ti N Al N Ti N Al N Ti N Al N Ti N Al N Ti N Al N Ti N Al N Ti N Al N Ti N Al N Ti N Al N Ti N Al N Ti N Al N Ti N Li Pd Li Pd Li Pd Li Pd Li Pd Li Pd Li Pd Li Pd Li Pd Li Pd Li Pd Li Pd Li Pd Li Pd Li Pd", "substrate_atoms": 48, "positions_from_the_learned_potential_A": [[-2.92, 2.93, 7.67], [-1.47, 4.39, 7.58], [-1.46, 4.38, 9.74], [-0.0, 5.85, 9.74], [-2.92, 2.92, 11.82], [-1.46, 4.39, 11.82], [-1.46, 4.38, 13.91], [0.0, 5.85, 13.89], [-2.92, 2.92, 16.01], [-1.46, 4.39, 15.96], [-1.46, 4.38, 18.16], [-2.93, 2.93, 17.96], [-2.92, 5.85, 7.67], [-1.47, 7.31, 7.58], [-1.46, 7.31, 9.74], [-2.92, 5.85, 9.74], [-2.92, 5.85, 11.82], [-1.46, 7.31, 11.82], [-1.46, 7.31, 13.9], [-2.92, 5.84, 13.89], [-2.92, 5.84, 15.99], [-1.46, 7.31, 15.97], [-4.38, 4.38, 18.07], [-2.92, 5.85, 17.96], [-0.0, 0.0, 7.67], [1.46, 1.46, 7.58], [1.46, 1.46, 9.74], [2.92, 2.92, 9.74], [0.0, 0.0, 11.82], [-4.39, 7.31, 11.82], [-4.38, 7.31, 13.91], [-2.92, 8.77, 13.89], [-5.85, 5.85, 16.0], [-4.38, 7.3, 15.96], [-4.38, 7.3, 18.13], [-5.84, 5.84, 17.96], [-0.0, 2.93, 7.67], [1.46, 4.39, 7.58], [1.46, 4.38, 9.74], [-0.0, 2.92, 9.74], [0.0, 2.92, 11.82], [1.46, 4.39, 11.82], [1.46, 4.38, 13.91], [0.0, 2.92, 13.89], [0.0, 2.93, 15.99], [-1.46, 1.46, 15.97], [1.46, 4.38, 18.09], [0.0, 2.92, 17.94], [-1.58, 1.59, 30.82], [0.86, 2.07, 29.87], [-0.61, 0.61, 28.35], [-0.12, 3.04, 27.51], [1.34, 4.51, 25.93], [0.87, 2.05, 25.15], [-0.56, 0.56, 23.52], [-0.11, 3.04, 22.89], [-5.5, 5.52, 20.81], [0.82, 2.13, 20.48], [-3.53, 3.54, 30.82], [-1.09, 4.02, 29.87], [-2.55, 2.56, 28.35], [-2.07, 4.99, 27.51], [-0.61, 6.45, 25.93], [-1.11, 4.03, 25.16], [-2.59, 2.59, 23.56], [-2.08, 5.01, 22.75], [-1.57, 1.6, 21.28], [-1.04, 4.0, 20.55], [-5.48, 5.48, 30.82], [-3.04, 5.97, 29.87], [-4.5, 4.51, 28.35], [-4.02, 6.94, 27.51], [-2.56, 8.4, 25.93], [-3.05, 5.97, 25.1], [-4.52, 4.53, 23.44], [-4.0, 6.93, 22.67], [-3.52, 3.54, 21.03], [-3.02, 5.96, 20.24]], "relaxed_positions_A": [[-2.92, 2.93, 7.67], [-1.47, 4.39, 7.58], [-1.46, 4.38, 9.74], [-0.0, 5.85, 9.74], [-2.92, 2.92, 11.82], [-1.46, 4.39, 11.82], [-1.46, 4.39, 13.94], [0.0, 5.85, 13.9], [-2.92, 2.92, 16.08], [-1.47, 4.4, 16.0], [-1.45, 4.37, 18.33], [-2.92, 2.92, 18.05], [-2.92, 5.85, 7.67], [-1.47, 7.31, 7.58], [-1.46, 7.31, 9.74], [-2.92, 5.85, 9.74], [-2.92, 5.85, 11.82], [-1.46, 7.31, 11.82], [-1.46, 7.31, 13.95], [-2.92, 5.85, 13.9], [-2.92, 5.84, 16.07], [-1.46, 7.31, 16.04], [-4.38, 4.38, 18.16], [-2.92, 5.84, 18.06], [-0.0, 0.0, 7.67], [1.46, 1.46, 7.58], [1.46, 1.46, 9.74], [2.92, 2.92, 9.74], [0.0, 0.0, 11.82], [-4.39, 7.31, 11.82], [-4.38, 7.3, 13.94], [-2.92, 8.77, 13.9], [-5.85, 5.85, 16.07], [-4.38, 7.3, 16.01], [-4.39, 7.31, 18.27], [-5.84, 5.84, 18.04], [-0.0, 2.93, 7.67], [1.46, 4.39, 7.58], [1.46, 4.38, 9.74], [-0.0, 2.92, 9.74], [0.0, 2.92, 11.82], [1.46, 4.39, 11.82], [1.46, 4.38, 13.94], [0.0, 2.92, 13.91], [-0.0, 2.93, 16.04], [-1.46, 1.46, 16.02], [1.46, 4.38, 18.2], [-0.0, 2.92, 17.96], [-1.58, 1.6, 30.96], [0.85, 2.08, 30.01], [-0.61, 0.62, 28.49], [-0.12, 3.06, 27.65], [1.34, 4.52, 26.08], [0.87, 2.06, 25.27], [-0.55, 0.56, 23.62], [-0.11, 3.04, 23.01], [-5.51, 5.53, 20.87], [0.79, 2.16, 20.57], [-3.53, 3.55, 30.96], [-1.1, 4.03, 30.01], [-2.56, 2.57, 28.49], [-2.07, 5.01, 27.65], [-0.61, 6.47, 26.08], [-1.12, 4.05, 25.27], [-2.6, 2.61, 23.66], [-2.1, 5.03, 22.86], [-1.58, 1.6, 21.38], [-1.04, 3.99, 20.67], [-5.48, 5.5, 30.96], [-3.04, 5.98, 30.01], [-4.51, 4.52, 28.49], [-4.02, 6.96, 27.65], [-2.56, 8.42, 26.08], [-3.05, 5.98, 25.24], [-4.53, 4.54, 23.55], [-4.0, 6.93, 22.77], [-3.52, 3.54, 21.11], [-3.02, 5.95, 20.31]], "largest_force_eV_per_A": 0.049}, "notes_on_the_results": {"warnings": ["Alone, the slab of LiPd has rearranged, moving an atom of Li by 2.3 Å. Its bare levels are that slab's, and the work is measured against it.", "The joined cell is the search's own, and wasn't started again from the lower bare film, so it may not be the lowest. A lower one would have a higher work, and could have another line-up and dipole.", "The comparison with measurements had each search's own bare slabs and joined cell, so it doesn't test a work that is found this way."]}, "run_times": ["structure search with the learned potential PET-MAD and D3 (78 atoms): 121 s on 16 vCPUs (AMD EPYC).", "r²SCAN+rVV10 relaxation of a slab in our DFT code, 5 runs (30 to 78 atoms): 43 to 146 s each on 16 vCPUs (AMD EPYC, Intel Xeon).", "r²SCAN+rVV10 single point of a slab in our DFT code, 5 runs (30 to 78 atoms): 18 to 128 s each on 16 vCPUs (AMD EPYC).", "r²SCAN+rVV10 relaxation of the film that starts from the table's slab in our DFT code (30 atoms): 37 s on 16 vCPUs (Intel Xeon).", "r²SCAN+rVV10 single point of the film that starts from the table's slab in our DFT code (30 atoms): 47 s on 16 vCPUs (Intel Xeon)."]}